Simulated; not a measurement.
{"series": "The residual resistivity of PdAl (B20) with defects, about 6 for each 100 of all the crystal's sites", "what_changes": "the defect", "about": "These values are gathered from the members' own records, and the series may have further members that aren't given here. A pair of members is compared in the methods that have both. The methods disagree on it if two put it in opposite orders, each by more than any stated margin, and it's otherwise too close to tell if one is within that margin. Signs are counted likewise. A percentage is null where the mean size is within the margin. Agreement between methods doesn't show that they're right.", "quantities": [{"quantity": "the residual resistivity, in µΩ·cm", "methods_and_checks": ["The Kubo–Greenwood formula on plane-wave DFT in VASP, with our own extrapolation from an added scattering rate η to none, in three random supercells of about 200 sites, with their atoms at rest after relaxations by a learned potential and then PBEsol. The cells' scatter leaves a value unsure by several per cent or more, in all the methods alike, so close members' order is unsure. We didn't calculate whether a crystal would hold so much disorder. We compared about 680 of our results with about 3 defects for each 100 sites, in PBEsol, with the dilute limit by another method and program, which they needn't match exactly. In hosts with ample carriers, about 530 defects with no spin gave a median of 0.99 times that limit, with four fifths between 0.78 and 1.22 times, and all between 0.3 and 2.5. Another 70 weak scatterers, whose limit is under 5 µΩ·cm, gave 0.8 to 2.3 times, and 34 that were run with spin 0.2 to 1.9. In semimetals and other hosts with few carriers, 46 gave 0.1 to 3.3 times. That leaves out the cases that we call unresolved and ten whose guests lay in another place, and no larger amount was compared. The functionals share these errors, so their spread is no bound on them. This method narrowly passed its lab check on crystals. r²SCAN (or PBEsol, for three with moments) was off by a factor of 1.32 on average, where our limit for passing is 1.35, against the measured residual resistivities of 21 crystals with 2 to 26% of vacancies or solutes. It gave 0.6 to 1.3 times the measured value, but 3.5 times for one nitride whose perfect crystal is unstable. It put in the right order all ten pairs that differ only in amount, and whose measured values differ by over 20%. None had interstitials or exchanged atoms, and none was of NiAl, TiN, Ru, Mo, Rh or Ir."], "members": [{"member": "Al on sites of Pd", "note": "In r²SCAN the cells differ so much that the value is over 15% unsure.", "r²SCAN": 72.7, "PBEsol": 73.2, "LDA": 73.2}, {"member": "Pd on sites of Al", "r²SCAN": 54.3, "PBEsol": 55.3, "LDA": 55.2}, {"member": "vacancies on sites of Al", "r²SCAN": 68.1, "PBEsol": 66.8, "LDA": 66.1}, {"member": "vacancies on sites of Pd", "r²SCAN": 49.2, "PBEsol": 48.3, "LDA": 48.3}], "agreement": {"margin": 2.0, "all methods": {"on_each_member's_sign": {"agree": 4, "disagree": 0}, "on_each_pair's_order": {"agree": 6, "disagree": 0}}, "PBEsol against r²SCAN": {"on_each_member's_sign": {"agree": 4, "disagree": 0}, "on_each_pair's_order": {"agree": 6, "disagree": 0}, "mean_difference": -0.175, "mean_absolute_difference_as_percent_of_the_mean_size": 1.5, "mean_absolute_difference_in_changes_between_members_as_percent_of_their_mean_size": 9.8}, "LDA against r²SCAN": {"on_each_member's_sign": {"agree": 4, "disagree": 0}, "on_each_pair's_order": {"agree": 6, "disagree": 0}, "mean_difference": -0.375, "mean_absolute_difference_as_percent_of_the_mean_size": 1.8, "mean_absolute_difference_in_changes_between_members_as_percent_of_their_mean_size": 12.0}}}]}